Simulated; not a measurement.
{"film": "amorphous InGaZnO₄ of low density (5.53 g/cm³)", "defect": "one Cl in place of an O", "series": "Cl atoms in place of O in amorphous InGaZnO₄ of low density (5.53 g/cm³), from site to site", "method": "Plane-wave PAW DFT in our DFT code, at the one k-point (¼, ¼, ¼) and at the film's own fixed lattice. r²SCAN found the structures, with the middle of a smooth cutoff at 330 eV in the searches and then at 540 eV. HSE06, DD-PBE0 and HISS are single points at those structures, at 510 eV. DD-PBE0 has 1/ε∞ = 0.292 of exact exchange, by the film's calculated ε∞, and HISS is a double range-separated hybrid. An even number of electrons was relaxed without spin, and then tested for a lower magnetic state in r²SCAN, but not in the hybrids. \"HSE06, relaxed\" is no single point, but has each structure converged again in HSE06. At each charge DFT relaxed starting structures about the site. Where a first round of those gave a form of the wanted sort, with an even number of electrons, a learned potential proposed more. The lowest form of that sort was taken, which needn't be the lowest in the cell. Where hops were searched, it then settled, step by step, into any lower minimum that it reaches with its charge kept, either over less than 0.2 eV or, if that minimum is no hop away, by a way no higher than its lowest hop. The film wasn't annealed about it. At +1 it's the ion Cl⁻ at the chosen O's site, or within 2.5 Å of it. At −1, r²SCAN searched for a form that traps two further electrons on metals, of which one lies within 4.2 Å of that site or of the ion. Where there is none, or the level (+1/−1) lies over the conduction edge, it's a shallow donor as far as this search shows, and any such trap is at most metastable. Its starts had the ion at or beside its site, so that form and level are for an ion that has had no time to diffuse away. Parting into a neutral vacancy and a distant ion is often lower, and is estimated apart, where both were calculated. That adds the vacancy's formation energy to that of the added ion that is its cell's lowest in r²SCAN, with no interaction or barrier. Charge 0 wasn't searched, since all three traps of one electron that we tested gave it to the band in a larger cell. A formation energy has the Fermi level at the same method's conduction edge, counts Cl from ½Cl₂ and O from ½O₂ at rest, and has Kumagai and Oba's correction for a charge's images. A level (q/q′) is the Fermi level at which those charges' lowest forms tie. Unless they say otherwise, levels are counted from the same method's conduction edge in the perfect cell, with its atoms at rest, so a positive one is in the band. The valence edge is that cell's highest filled level, and a level under it means that the holes would rather be in the band. Two charges' forms may lie at different places, and what is calculated from both then includes the energy of that move. The edges are from a 2×2×2 mesh through Γ. Electrons that spread over more than a quarter of the atoms are the band's, and give no value. Atoms' charges and spins, lengths and harmonic wavenumbers are r²SCAN's, the last with all but the defect's own atoms held. A free energy adds the ideal gases, those atoms' modes and an O₂'s spin states, less the chosen O's three modes for each O of the film that those atoms include or replace, and no other change in the film's vibrations or edges. To see whether the glass itself had relaxed, each of r²SCAN's forms was undone and relaxed, which can miss a gain. A form one hop away wasn't, and may include one. It's the end of a hop that was recorded, and others may end lower. In, Ga and Zn count as bonded to O, F or N within 2.65, 2.35 and 2.5 Å, and to Cl within 0.35 more. Two anions are bonded within 2.1 Å, or 2.3 with Cl. A metal's count of O leaves out an added O₂. Its bond to O is broken or made if it passes that length by 0.15 Å on both sides. Coordinates are in Å from the middle of the defect's anions, or from the O that has most of a lone hole, as are a form's distances to the chosen site and to other forms. The film's change leaves out any atom that is added or taken out, with its bonds.", "film's_making": "The film is modelled by 8 cubic, periodic and stoichiometric cells of 168 atoms, with no surface and no hydrogen of their own. A learned potential cooled each from a melt, at 10 K/ps from 1,900 to 700 K, in a swollen box that it then released, which left it less dense, with wider voids. r²SCAN relaxed the cells to zero pressure, though a cube keeps a shear stress of about 1 GPa, and aged them: it put a vacancy (neutral, and +2) or a proton at each O, or a hydride beside each metal atom, relaxed, undid that and relaxed again, and kept any form that was over 0.04 eV lower with no O–O or metal–metal bond. A wider search can still find lower ones. A sputtered or ALD film isn't made so, and its structure may differ.", "known_errors": "At 30 sites of ten such defects in three compositions, r²SCAN's search was repeated with up to twice the starts and other random shakes. Of their 55 forms, 51 kept their energy within 0.05 eV. The other four differed by 0.3 to 0.5 eV (20 to 35% of r²SCAN's mean gap), two each way, so a search can miss a lower form. The two that fell were among the five traps beside F or Cl, so the level (+1/−1) may well be too high, there by 0.15 eV. In cells four times as large, relaxed again in r²SCAN at the lower cutoff and with no new search, 55 formation energies moved by 0.13 eV, and 39 levels by 0.12 (root mean squares; both about 9% of that gap). Those of charged added O, of two holes and of two trapped electrons moved by up to 0.5. At the same structures, 16 r²SCAN levels differed in VASP by 0.04 eV, and 47 formation energies by 0.08 (root mean squares; 3 and 6% of that gap). At 15 sites this defect's formation energy at +1 was higher there, by 0.13 eV (9%) on average, for a reason that we haven't traced. From each method's conduction edge, 27 two-electron levels of added O, and of N, F or Cl in an O's place, lay on average 0.60 eV higher in r²SCAN than in the RPA with G₀W₀'s edge, and 0.42 higher in HSE06 (20 and 14% of G₀W₀'s gap). DD-PBE0's and HISS's differed from the RPA's by 2 and 4% of it (root mean squares).", "lab_check": "No energy or level of this defect in an amorphous film was compared with a measurement, so those and their trends with composition are unchecked. In crystals, the enthalpies of making ZnCl₂, GaCl₃ and InCl₃ from their metals' oxides and Cl₂, with O₂ given off, were compared with measured ones, at 298 K and with r²SCAN's harmonic modes. HSE06's were 0.06 eV off for each Cl (a root mean square; 25% of these small enthalpies), within our bar of 0.2 eV, r²SCAN's 28%, DD-PBE0's 24% and HISS's 9%. HSE06's changes between metals were off by 12% of the measured changes, within our bar of 50%. None has dispersion, which would lower these open crystals, so errors may cancel there. HSE06's gap of amorphous InGaZnO₄ is 21% under measured ones, and DD-PBE0's and HISS's are 8 to 9% over.", "cell": {"atoms": "In24 Ga24 Zn24 O96", "side_Å": 13.14, "film's_density_g/cm³": 5.53}, "site": "cell 7, site 136 (InGaZn), an O that was chosen at random, apart from its cell's others", "that_O_in_the_perfect_film": {"its_metals_(and_how_many_O_each_has)": "Ga at 1.86 Å (4 O), Zn at 1.96 Å (4 O), In at 2.11 Å (5 O)", "Bader_charge_e": -1.29, "electron's_potential_energy_over_the_mean_at_O_eV": -0.02, "atoms_within_3.5_Å_of_it_xyz": "O 0.00 0.00 0.00; Ga 1.07 0.96 -1.18; Zn 0.25 0.92 1.72; In -1.91 -0.75 -0.52; O 0.18 2.61 -0.89; O -1.02 -2.66 -0.20; O 0.73 0.17 -2.79; O -1.15 0.14 2.80; O 2.83 0.87 -0.75; O -2.86 1.25 -0.18; O 2.15 0.34 2.32; Zn -1.29 -1.91 2.42; In 0.89 -3.14 -0.74; Zn -1.78 2.82 -0.79; O -2.85 -1.42 1.35"}, "cell's_gap_eV": {"r²SCAN": 1.52, "HSE06": 2.67, "DD-PBE0": 3.78, "HISS": 3.57, "HSE06, relaxed": 2.71}, "calculated_static_permittivity_in_the_correction": 11.0, "charges": [{"charge": "+1", "starting_structures": "26", "it_is": "a chloride ion", "its_anions": [{"atom": "Cl", "its_metals_(and_how_many_O_each_has)": "Zn at 2.37 Å (3 O), In at 2.70 Å (5 O), In at 2.99 Å (4 O)", "Bader_charge_e": -0.67}], "from_the_chosen_site_Å": 0.42, "film's_change": {"furthest_move": "Ga by 0.89 Å", "move_over_0.5_Å": "1 Ga and 2 O", "bonds_made": "1 In–O and 1 Ga–O"}, "atoms_within_3.5_Å_xyz": "Cl 0.00 0.00 0.00; Zn -0.01 1.37 1.93; In -2.46 -0.52 -0.97; Ga 1.18 1.85 -1.75; O -1.52 -2.34 -0.71; O 0.48 0.58 -2.88; In 0.47 -2.85 -0.78; O -0.07 2.94 -0.87; O 1.91 0.70 2.29; O 2.70 1.34 -0.94; O -1.43 0.47 2.80; Zn -1.62 -1.55 2.40; Zn 3.16 0.50 0.76; O -3.13 1.48 -0.38; O -3.09 -1.11 1.16", "its_own_atoms'_wavenumbers_cm⁻¹": [245, 187, 131], "formation_energy_eV": {"r²SCAN": 0.9, "HSE06": 1.3, "DD-PBE0": 1.76, "HISS": 1.81, "HSE06, relaxed": 1.33}, "of_which_the_images'_correction_in_r²SCAN_eV": 0.1, "to_add_for_a_free_energy_eV": {"against": "1 bar of Cl₂ and 0.2 bar of O₂", "100 °C": -0.05}}, {"charge": "−1", "starting_structures": "41, of which 19 shared their charge with a band, or had no bond to hold it", "it_is": "a chloride ion, with two electrons trapped near it", "its_anions": [{"atom": "Cl", "its_metals_(and_how_many_O_each_has)": "Zn at 2.41 Å (3 O), Zn at 2.62 Å (4 O), In at 2.74 Å (4 O)", "Bader_charge_e": -0.69}], "trapped_electrons": {"of_the_highest_filled_level": "In with 3 O has 34% (and gains 0.91 e)"}, "from_the_chosen_site_Å": 0.97, "film's_change": {"furthest_move": "O by 1.32 Å", "move_over_0.5_Å": "10 O, 3 In, 2 Ga and 1 Zn", "bonds_broken": "2 In–O, 2 Ga–O and 2 Zn–O", "bonds_made": "3 In–O, 3 Ga–O and 2 Zn–O"}, "atoms_within_3.5_Å_xyz": "Cl 0.00 0.00 0.00; Zn -0.33 1.49 1.87; Zn 2.48 0.68 0.51; In 0.13 -2.65 -0.68; Ga 0.61 2.07 -1.93; O 1.61 0.89 2.30; O 2.16 1.73 -1.10; O -1.36 -2.68 0.71; O -0.08 0.75 -3.01; Zn -1.96 -1.41 2.04; O -1.89 0.62 2.52; In -2.93 -0.28 -1.31; O -0.55 3.07 -0.88; O 1.25 -1.99 -2.25; O -0.11 -1.71 3.04", "its_own_atoms'_wavenumbers_cm⁻¹": [227, 188, 116], "trapped_electrons'_Kohn–Sham_level_from_the_conduction_edge_eV": {"r²SCAN": 0.11, "HSE06": -0.3, "DD-PBE0": -1.18, "HISS": -0.62, "HSE06, relaxed": -0.5}, "formation_energy_eV": {"r²SCAN": 1.73, "HSE06": 1.79, "DD-PBE0": 1.43, "HISS": 1.92, "HSE06, relaxed": 1.75}, "of_which_the_images'_correction_in_r²SCAN_eV": 0.12, "to_add_for_a_free_energy_eV": {"against": "1 bar of Cl₂ and 0.2 bar of O₂"}}], "between_the_charges'_forms_in_r²SCAN_Å": {"+1 and −1": 0.6}, "levels_from_the_conduction_edge_eV": {"(+1/−1)": {"r²SCAN": 0.42, "HSE06": 0.24, "DD-PBE0": -0.16, "HISS": 0.06, "HSE06, relaxed": 0.21}}, "stablest_of_these_charges_at_the_conduction_edge,_before_any_hop": {"r²SCAN": "+1", "HSE06": "+1", "DD-PBE0": "−1", "HISS": "+1", "HSE06, relaxed": "+1"}, "those_methods_agree_on_it": false, "formation_energy_of_this_site's_bare_vacancy,_before_any_settling_elsewhere,_by_charge_eV": {"+2": {"r²SCAN": 3.39, "HSE06": 3.77, "DD-PBE0": 4.8, "HISS": 4.97, "HSE06, relaxed": 3.85}, "0": {"r²SCAN": 3.62, "HSE06": 3.62, "DD-PBE0": 3.81, "HISS": 4.34, "HSE06, relaxed": 3.62}}, "energy_of_filling_it_from_½Cl₂,_with_electrons_at_the_conduction_edge_eV": {"from charge 0 to +1": {"r²SCAN": -2.72, "HSE06": -2.32, "DD-PBE0": -2.06, "HISS": -2.53, "HSE06, relaxed": -2.28}, "from charge +2 to +1": {"r²SCAN": -2.49, "HSE06": -2.47, "DD-PBE0": -3.05, "HISS": -3.17, "HSE06, relaxed": -2.52}}, "if_it_parts_into_that_vacancy_and_a_distant_ion": {"added_ions_compared_in_this_cell": 1, "formation_energy_of_the_lowest_at_−1_eV": {"r²SCAN": -1.33, "HSE06": -1.19, "DD-PBE0": -1.7, "HISS": -1.67}, "its_sum_with_the_neutral_vacancy's_eV": {"r²SCAN": 2.29, "HSE06": 2.43, "DD-PBE0": 2.11, "HISS": 2.67}, "that_sum_over_the_searched_form_at_−1_eV": {"r²SCAN": 0.56, "HSE06": 0.64, "DD-PBE0": 0.68, "HISS": 0.74}, "level_(+1/−1)_with_that_sum,_from_the_conduction_edge_eV": {"r²SCAN": 0.7, "HSE06": 0.56, "DD-PBE0": 0.18, "HISS": 0.43}, "note": "The bare vacancy is shallow in r²SCAN, so the band may take its electrons."}, "notes": ["At charge −1, in r²SCAN, the highest filled level lies over the conduction edge or within 0.3 eV of it, so in a larger cell the band may take its electrons.", "In r²SCAN, HSE06, HISS and relaxed HSE06 it's a shallow donor here, unless the ion can leave its site behind, and this form at −1 is at most metastable."], "note_on_the_runs": "A run of rough relaxations has up to four, with the time of all and the steps of the longest.", "run_times": ["rough r²SCAN relaxations of a search, in our DFT code, 28 runs (168 atoms): 123 to 2,632 s each on 4 vCPUs (AMD EPYC, Intel Xeon).", "relaxations with a learned potential, and not DFT (168 atoms): 7 s on one shared H100.", "r²SCAN relaxation and single point, in our DFT code, 4 runs (168 atoms): 200 to 271 s each on 8 vCPUs (AMD EPYC, Intel Xeon).", "single points in HSE06, DD-PBE0, HISS, with the search for lower states, in our DFT code, 2 runs (168 atoms): 44 to 51 s each on one H100.", "HSE06 relaxation and single point, in our DFT code, 2 runs (168 atoms): 25 to 26 s each on one H100.", "r²SCAN force constants by finite differences, in our DFT code, 3 runs (168 atoms): 173 to 253 s each on 8 vCPUs (AMD EPYC).", "the molecule Cl₂ in each method, with its modes, in our DFT code (2 atoms): 701 s on 8 vCPUs (Intel Xeon).", "the molecule O₂ in each method, in our DFT code (2 atoms): 229 s on 8 vCPUs (AMD EPYC).", "rough r²SCAN relaxations of a search, in our DFT code (168 atoms): 57 s on 8 vCPUs (AMD EPYC).", "single points in HSE06, DD-PBE0, HISS, with the search for lower states, in our DFT code (168 atoms): 45 s on one H200.", "HSE06 relaxation and single point, in our DFT code (168 atoms): 27 s on one H200.", "single points in r²SCAN, HSE06, DD-PBE0, HISS, with the search for lower states, in our DFT code (168 atoms): 142 s on one H200.", "single points in HSE06, with the search for lower states, in our DFT code (168 atoms): 36 s on one H200."]}